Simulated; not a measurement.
{"formula": "Ca3WO6", "space_group": "R-3", "property": "surface energy and band edges", "of": {"face": "(2 1 -3 4)", "termination": "Ca, with CaO3 at 0.16 Å beneath it as cut"}, "method": {"name": "r²SCAN on a slab, with HSE06 for the band edges that are marked so", "program": "dft", "known_error": "In our tests on ten faces, ionisation energies were on average 0.4 eV off in HSE06 and 0.8 in r²SCAN, and up to 1.1 and 1.7 too low (MgO), and seven faces' affinities 0.3 and 0.4 eV off on average, and up to 0.9 and 1.2; the surface energy is untested."}, "notes": ["The band edges are the crystal's own, and leave out the face's states in the gap.", "The cut breaks 11.8 Ca–O (2.29 to 2.44 Å) and 2.9 W–O (1.93 Å) bonds per nm², for the two new faces together.", "The slab is bare and stoichiometric. A learned potential (PET-OMat) chose its cut and starting positions, from which r²SCAN relaxed it, with its middle held. A reconstruction may have been missed.", "The values leave out spin–orbit coupling.", "The remaining notes are on the crystal's structure and ground state.", "In a wide-gap oxide of Ti, V, Nb, Ta, Mo or W, the gap in r²SCAN is typically 0 to 15% below the measured edge of absorption, by our tests."], "values": {"surface_energy_J_per_m2": 1.05, "ionisation_energy_eV": 5.62, "electron_affinity_eV": 1.8, "ionisation_energy_hse06_eV": 6.34, "electron_affinity_hse06_eV": 1.45, "gap_at_face_eV": 2.66, "filled_surface_states_above_valence_top_eV": 1.15, "tensile_surface_stress_averaged_over_directions_N_per_m": 0.1, "outer_atoms_move_out_from_slab_middle_A": {"Ca": -0.22}}, "structure": {"cell": {"a": 9.358, "c": 10.968}, "sites": [["Ca", "18f", 0.0415, 0.2697, 0.2057], ["W", "3a", 0, 0, 0], ["W", "3b", 0, 0, 0.5], ["O", "18f", 0.0261, 0.1773, 0.896], ["O", "18f", 0.0275, 0.1852, 0.4039]], "relaxed_in": "r²SCAN", "starting_structure": "a calculated one from the Alexandria database", "slab": {"atoms": 180, "thickness_A": 18.4, "surface_cell": {"a": 6.52, "b": 20.81, "gamma": 89.0}}}, "ground_state": {"method": "r²SCAN", "program": "dft", "energy_above_hull_meV_per_atom": 0, "magnetic_order": "none"}, "run_times": {"this_property": ["The learned potential PET-OMat, first guess at the structure, which DFT may not use (20 atoms): 11 s on 4 vCPUs (AMD EPYC).", "The learned potential PET-OMat, screening and relaxations of candidate slabs, 4 runs (at most 128 atoms): from 2.7 min (1 face) to 12 min (14 faces) on 16 vCPUs, summing to 20 min.", "r²SCAN relaxation in a fixed cell, 6 runs (cell with vacuum): from 23 s (60 atoms, 6 k-points, 6 steps) to 98 s (180 atoms, 3 k-points, 6 steps) on 16 vCPUs (AMD EPYC), summing to 5.9 min.", "r²SCAN single point, 19 runs: from 11 s (40 atoms, 36 k-points) to 8.7 min (120 atoms, 36 k-points, cell with vacuum) on 16 vCPUs (AMD EPYC), summing to 36 min.", "r²SCAN single point, 4 runs (20 atoms): from 10 s (4×4×4 k-mesh) to 25 s (72 k-points) on 4 vCPUs (AMD EPYC), summing to 67 s.", "r²SCAN single point with band energies, 3 runs (cell with vacuum): from 94 s (100 atoms, 12 k-points, bands at 17 k-points) to 3.7 min (180 atoms, 4 k-points, bands at 11 k-points) on 16 vCPUs (AMD EPYC), summing to 8.0 min.", "r²SCAN single point with band energies, 2 runs (20 atoms, bands at 1 k-point): 7 s (3×3×3 k-mesh) and 10 s (32 k-points) on 4 vCPUs (AMD EPYC).", "HSE06 single point with band energies (20 atoms, 3×3×3 k-mesh, bands at 2 k-points): 20 s on 16 vCPUs (AMD EPYC).", "HSE06 single point, 3 runs (cell with vacuum): from 60 s (60 atoms, 4 k-points) to 2.9 min (120 atoms, 2 k-points) on 16 vCPUs (AMD EPYC), summing to 5.0 min.", "Together these used 20 vCPU-hours.", "These runs were for 6 cuts of its faces together."]}}